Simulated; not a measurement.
{"formula": "Y2O2(SO4)", "space_group": "C2/c", "property": "surface energy and band edges", "of": {"face": "(0 0 1)", "termination": "Y, with O at 0.12 Å beneath it as cut"}, "method": {"name": "r²SCAN on a slab, with HSE06 for the band edges that are marked so", "program": "dft", "known_error": "In our tests on ten faces, ionisation energies were on average 0.4 eV off in HSE06 and 0.8 in r²SCAN, and up to 1.1 and 1.7 too low (MgO), and seven faces' affinities 0.3 and 0.4 eV off on average, and up to 0.9 and 1.2; the surface energy is untested."}, "notes": ["The band edges are the crystal's own, and leave out the face's states in the gap.", "The cut breaks 21.6 Y–O (2.27 to 2.63 Å) bonds per nm², for the two new faces together.", "The slab is bare and stoichiometric. A learned potential (PET-OMat) chose its cut and starting positions, from which r²SCAN relaxed it, with its middle held. A reconstruction may have been missed.", "The remaining notes are on the crystal's structure and ground state.", "The gap in r²SCAN is typically 20 to 30% too narrow, by our tests."], "caution": "Some of these results are doubtful; see the notes after them.", "values": {"surface_energy_J_per_m2": 1.01, "ionisation_energy_eV": 5.74, "electron_affinity_eV": -0.13, "ionisation_energy_hse06_eV": 6.46, "electron_affinity_hse06_eV": -0.51, "gap_at_face_eV": 4.55, "filled_surface_states_above_valence_top_eV": 0.48, "empty_surface_states_below_conduction_bottom_eV": 0.84, "tensile_surface_stress_averaged_over_directions_N_per_m": 0.5, "outer_atoms_move_out_from_slab_middle_A": {"Y": -0.3}}, "structure": {"cell": {"a": 13.374, "b": 4.154, "c": 8.022, "beta": 108.01}, "sites": [["Y", "8f", 0.1718, 0.0092, 0.0847], ["S", "4e", 0, 0.4443, 0.25], ["O", "8f", 0.0002, 0.2322, 0.3996], ["O", "8f", 0.095, 0.3557, 0.7986], ["O", "8f", 0.2453, 0.4807, 0.623]], "relaxed_in": "r²SCAN", "starting_structure": "a calculated one from the Open Quantum Materials Database", "slab": {"atoms": 54, "thickness_A": 22.9, "surface_cell": {"a": 4.15, "b": 7.0, "gamma": 107.3}}}, "ground_state": {"method": "r²SCAN", "program": "dft", "energy_above_hull_meV_per_atom": 0, "magnetic_order": "none"}, "notes_on_the_results": {"notes": ["The lowest of the face's empty states lies only 0.71 eV under the vacuum level, and so may reach well outside the face."]}, "run_times": {"this_property": ["The learned potential PET-OMat, first guess at the structure, which DFT may not use (18 atoms): 12 s on 4 vCPUs (AMD EPYC).", "The learned potential PET-OMat, screening and relaxations of candidate slabs, 3 runs (at most 128 atoms): from 1.7 min (1 face) to 11 min (12 faces) on 16 vCPUs (AMD EPYC), summing to 15 min.", "r²SCAN relaxation in a fixed cell, 6 runs (cell with vacuum): from 19 s (36 atoms, 8 k-points, 7 steps) to 51 s (108 atoms, 4 k-points, 7 steps) on 16 vCPUs (AMD EPYC), summing to 3.0 min.", "r²SCAN single point, 7 runs (cell with vacuum): from 11 s (36 atoms, 15 k-points) to 44 s (108 atoms, 9 k-points) on 16 vCPUs (AMD EPYC), summing to 2.5 min.", "r²SCAN single point, 5 runs: from 12 s (18 atoms, 81 k-points) to 24 s (36 atoms, 6 k-points, cell with vacuum) on 4 vCPUs (AMD EPYC), summing to 87 s.", "r²SCAN single point with band energies, 3 runs (cell with vacuum): from 42 s (54 atoms, 15 k-points, bands at 35 k-points) to 1.8 min (108 atoms, 9 k-points, bands at 17 k-points) on 16 vCPUs (AMD EPYC), summing to 3.5 min.", "r²SCAN single point with band energies, 2 runs (18 atoms, bands at 1 k-point): 7 s (30 k-points) and 7 s (36 k-points) on 4 vCPUs (AMD EPYC).", "HSE06 single point with band energies (18 atoms, 30 k-points, bands at 2 k-points): 18 s on 16 vCPUs (AMD EPYC).", "HSE06 single point, 3 runs (cell with vacuum): from 33 s (36 atoms, 6 k-points) to 91 s (72 atoms, 4 k-points) on 16 vCPUs (AMD EPYC), summing to 2.7 min.", "Together these used 7.3 vCPU-hours.", "These runs were for 3 cuts of its faces together."]}}